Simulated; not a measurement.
{"formula": "YAl3(BO3)4", "space_group": "R32", "property": "Seebeck coefficient against doping and temperature", "of": {"carriers": "electrons"}, "method": {"name": "Boltzmann equation at a constant relaxation time, on r²SCAN's bands with spin–orbit coupling", "program": "The DFT code and BoltzTraP2 26.3.1"}, "notes": ["BoltzTraP2 interpolated the bands from 75 k-points that symmetry leaves distinct, and misses further points near the edges by about 1 meV.", "Each mass is that of one parabolic band with as many electrons and the same conductivity or Seebeck coefficient.", "The values without an axis are for grains of all orientations side by side.", "While one sign of carrier conducts, the coefficient depends on how the relaxation time changes with energy, and not on its length. The second set of values has scattering in proportion to the density of states, which in doped crystals missed measurements by more, nearly always falling short, and sometimes had the wrong sign.", "The highest power factor is sought among the dopings of 10¹⁷ to 10²¹ per cm³ that give the coefficient the carriers' own sign, and leave the Fermi level within 0.5 eV of the gap.", "Doping only moves the Fermi level in the static crystal's bands, which is crude at 10²¹ per cm³. Phonon drag and polarons are left out, and whether the crystal can be so doped or so heated isn't calculated.", "The remaining notes are on the crystal's structure and ground state.", "The gap in r²SCAN is typically 20 to 30% too narrow, by our tests."], "caution": "Some of these results are doubtful; see the notes after them.", "values": {"net_doping_per_cm3": [1e+18, 1e+19, 1e+20, 1e+21], "seebeck_coefficient_microvolt_per_K": {"300 K": [-724, -526, -328, -136], "600 K": [-772, -574, -375, -174], "900 K": [-789, -591, -392, -189]}, "seebeck_coefficient_with_scattering_by_density_of_states_microvolt_per_K": {"300 K": [-684, -486, -290, -114], "600 K": [-754, -555, -357, -161], "900 K": [-783, -584, -386, -186]}, "seebeck_coefficient_by_axis_microvolt_per_K": {"a": {"300 K": [-724, -526, -328, -138], "600 K": [-783, -584, -386, -188], "900 K": [-804, -606, -407, -206]}, "c": {"300 K": [-725, -526, -329, -135], "600 K": [-768, -569, -370, -168], "900 K": [-783, -584, -385, -181]}}, "conductivity_over_relaxation_time_1e18_per_ohm_m_s": {"300 K": [0.007, 0.07, 0.69, 6.2], "600 K": [0.005, 0.05, 0.5, 4.5], "900 K": [0.0038, 0.038, 0.37, 3.4]}, "conductivity_over_relaxation_time_by_axis_1e18_per_ohm_m_s": {"a": {"300 K": [0.003, 0.03, 0.29, 2.6], "600 K": [0.0022, 0.022, 0.22, 2.0], "900 K": [0.0018, 0.018, 0.18, 1.6]}, "c": {"300 K": [0.015, 0.15, 1.5, 13], "600 K": [0.011, 0.11, 1.1, 9.5], "900 K": [0.0078, 0.078, 0.77, 7.0]}}, "fermi_level_above_the_conduction_band_bottom_eV": {"300 K": [-0.16, -0.1, -0.04, 0.04], "600 K": [-0.37, -0.25, -0.13, 0.0], "900 K": [-0.6, -0.42, -0.24, -0.05]}, "conductivity_mass_in_electron_masses": {"300 K": [4.0, 4.0, 4.1, 4.5], "600 K": [5.6, 5.6, 5.6, 6.2], "900 K": [7.5, 7.5, 7.5, 8.3]}, "seebeck_mass_in_electron_masses": {"300 K": [6.0, 6.0, 5.9, 5.3], "600 K": [4.3, 4.3, 4.3, 3.8], "900 K": [3.3, 3.3, 3.3, 2.9]}, "highest_power_factor_over_relaxation_time_1e10_W_per_m_K2_s": {"300 K": 12, "600 K": 14, "900 K": 12}, "doping_at_that_power_factor_per_cm3": {"300 K": 6e+20, "600 K": 8e+20, "900 K": 9e+20}, "seebeck_coefficient_at_that_power_factor_microvolt_per_K": {"300 K": -180, "600 K": -194, "900 K": -200}, "gap_of_these_bands_eV": 6.1}, "structure": {"cell": {"a": 9.286, "c": 7.225}, "sites": [["Y", "3a", 0, 0, 0], ["Al", "9d", 0.4442, 0, 0], ["B", "3b", 0, 0, 0.5], ["B", "9e", 0.557, 0, 0.5], ["O", "9e", 0.1488, 0, 0.5], ["O", "9e", 0.4087, 0, 0.5], ["O", "18f", 0.0331, 0.816, 0.1881]], "relaxed_in": "r²SCAN", "starting_structure": "a calculated one from the Materials Project"}, "ground_state": {"method": "r²SCAN", "program": "dft", "energy_above_hull_meV_per_atom": 0, "magnetic_order": "none"}, "notes_on_the_results": {"notes": ["The bands have a gap of 6.10 eV, against a gap of 6.10 eV without spin–orbit coupling.", "Within 0.3 eV of their bottom, the conduction bands have minima at a point near k = (0.01, 0, 0.56) (2 valleys). Here k is in the reciprocal axes of the conventional cell. Valleys with a barrier of under 15 meV between them count as one."], "on_the_method": {"known_error": "In our only tests with gaps over 1 eV in r²SCAN, on three oxides and TiCoSb, whose gaps reach 2.2 eV, it fell short of all 14 measured coefficients, typically by a third."}}, "run_times": {"this_property": ["r²SCAN+SOC single point with band energies, 2 runs (20 atoms, 4×4×4 k-mesh): 23 s (bands at 34 k-points) and 37 s (bands at 81 k-points) on 16 vCPUs (AMD EPYC).", "BoltzTraP2, band interpolation and Boltzmann transport (20 atoms, 26 bands, 75 irreducible k-points): 8 s on 4 vCPUs (AMD EPYC).", "BoltzTraP2, band interpolation and search for valleys (20 atoms, 26 bands, 75 irreducible k-points): 2 s on 4 vCPUs (AMD EPYC).", "Together these used 17 vCPU-minutes."]}}